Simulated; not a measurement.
{"material": "amorphous Al₂O₃", "defect": "Co in place of Al", "method": "These results are calculated by density functional theory, in the hybrid HSE06 unless a key names another functional. The film is modelled by 6 periodic cells, with no surface, which were chosen from 8 for a low energy and a wide gap. First the learned potential PET-MAD-S 1.6 quenched them from the melt at about 60 K/ps, with springs to keep hot anions from pairing. r²SCAN then aged each by keeping whichever of over 100 local disturbances lowered it, and r²SCAN+rVV10 relaxed it to zero stress. Plain r²SCAN then relaxed its atoms once more. Each site is a random Al atom of a cell. The film only relaxes about the defect, and isn't melted or annealed with it, so an impurity that was there during growth may be bonded otherwise. Our plane-wave PAW DFT code relaxed each charge at fixed volume and spin, first in r²SCAN (500 eV) from distorted starts and from the neighbouring charges' structures, and then in HSE06 (450 eV) from the best of those, at the k-point (¼, ¼, ¼), with Γ too for the band edges. Spin–orbit coupling and zero-point motion are left out. Charged cells have Kumagai and Oba's correction, and vertical levels that of Gake et al., both in our own code, with the film's dielectric constants from perturbation theory in r²SCAN, at Γ in one to three of its cells.", "known_error": "In our tests, mostly on vacancies, H and main-group guests in oxides and nitrides, a site's thermodynamic level in HSE06 moved by 0.05 eV in VASP at the same structures (root mean square), by 0.2 in a cell four times as large, and by 0.2 with 60% more starts, which moved a mean of six sites by 0.1. Most hardly moved, and a few by 1 eV or more. Those starts moved HSE06's vertical levels by 0.4 eV, and formation energies in both HSE06 and r²SCAN by 0.2, apart from two sites in Si₃N₄. Where we compared them, HSE06's gaps of such cells lay from about 1.5 eV under measured ones (SiO₂ and AlN) to about 1 over (Nb₂O₅), so whether a level near an edge is in a real film's gap isn't settled.", "check_against_measurements": "In HSE06, eleven vertical levels in amorphous oxides were 0.9 eV from measured absorption, photoemission and detrapping energies (root mean square), which misses our bar of 0.6, though an absorption also has the attraction that these leave out. The error in a change was 1.2 eV, against 2.1 for predicting none. HSE06's thermodynamic levels in two silicate glasses failed against redox potentials in melts: under 80% of pairs were in order, and changes were worse than predicting none. A melt compensates each charge and these cells don't, and the errors follow the defect's charge, by about 1 eV for each unit.", "definitions": "A level is the Fermi level at which two relaxed charges are equal in energy, whatever barrier lies between them. A vertical level keeps the atoms of its first charge, and has no attraction between electron and hole. Each method's edges are its own highest filled and lowest empty levels of the same cell with nothing added. They can be tail states, and they and the film's own traps can lie on the miscoordinated atoms that a fast quench leaves. U is the level at which a charge gains an electron less that at which it loses one. It is given only at sites where every carrier is on or beside the defect, and the spin on the Co changes in both steps with no bond between anions made or broken, so its mean needn't be the difference of the mean levels. A carrier counts as spread if under about half of it lies in a sphere of 15 atoms' volume. So small a cell can't hold a shallow, hydrogen-like state. A state with no unpaired electron is spin-restricted. Each method has its own state of each charge, which is the lowest that it found, except that one with a spread carrier has to be 0.7 eV lower to count, and one with a carrier trapped elsewhere 0.5 eV. Charges that weren't tried can be lower, as the film itself can trap further carriers. A bond is any contact within 0.45 Å of the covalent radii's sum that no third atom bridges at over 80°. Formation energies have the Fermi level at the method's own valence edge, and exchange atoms with fcc Co and fcc Al. They leave out what the glass itself gained, where undoing the defect shows a gain. If the Co held all the change, its formal valence would be the charge plus 3. An atom's spin or share is that in its Voronoi cell.", "charges_tried": ["+1", "0", "−1", "−2"], "site": "1 of 6", "place_angstrom": [3.84, 7.44, 8.91], "bonds_of_the_Al_that_was_there_in_r2scan": "O at 1.77, O at 1.78, O at 1.79, O at 1.79 Å", "the_host_cells_atoms_by_number_of_bonds_in_r2scan": {"Al": {"4": 16, "5": 25, "6": 3}, "O": {"3": 57, "4": 9}}, "structure_before_relaxing_made_from_the_r2scan_host": {"lattice_angstrom": [[10.449, 0.259, -0.019], [0.262, 10.756, 0.165], [-0.018, 0.166, 10.526]], "positions_angstrom": {"Al1": [6.58, 10.98, 6.12], "Al2": [1.52, 3.31, 2.31], "Al3": [10.37, 10.93, 10.51], "Al4": [8.77, 9.14, 6.63], "Al5": [0.96, 8.06, 4.69], "Al6": [7.98, 6.15, 5.68], "Al7": [7.41, 5.79, 0.95], "Al8": [1.61, 1.05, 4.25], "Al9": [8.69, 9.91, 3.99], "Al10": [6.87, 8.11, 9.58], "Al11": [3.22, 6.97, 6.41], "Al12": [0.59, 3.12, 9.96], "Al13": [7.49, 10.69, 8.89], "Al14": [1.97, 8.17, 0.34], "Al15": [7.81, 3.78, 6.49], "Al16": [9.69, 1.61, 2.25], "Al17": [6.01, 8.2, 6.85], "Al18": [8.77, 5.45, 8.91], "Al19": [4.64, 2.1, 4.0], "Al20": [2.36, 0.94, 8.54], "Al21": [9.95, 7.95, 9.27], "Al22": [9.3, 7.01, 3.03], "Al23": [0.28, 5.63, 0.72], "Al24": [6.92, 1.86, 1.5], "Al25": [3.53, 3.02, 10.41], "Al26": [8.29, 2.46, 8.82], "Al27": [2.07, 0.73, 1.0], "Al28": [0.48, 2.52, 6.94], "Al29": [1.43, 8.69, 7.69], "Al30": [2.34, 6.33, 3.1], "Al31": [4.79, 7.46, 1.51], "Al32": [3.37, 9.71, 3.6], "Al33": [5.03, 2.28, 7.23], "Al34": [3.55, 10.23, 6.75], "Al35": [7.92, 4.07, 3.42], "Al36": [2.69, 4.0, 5.0], "Al37": [4.94, 5.2, 5.42], "Al38": [5.03, 4.35, 2.28], "Al39": [3.0, 4.25, 7.91], "Al40": [9.11, 1.53, 5.36], "Al41": [6.05, 3.78, 9.64], "Al42": [5.94, 10.16, 3.1], "Al43": [8.3, 9.64, 1.15], "O44": [1.94, 4.58, 3.37], "O45": [7.37, 9.26, 7.85], "O46": [2.87, 2.28, 4.47], "O47": [5.61, 1.81, 5.51], "O48": [8.24, 3.07, 4.85], "O49": [7.26, 5.09, 9.97], "O50": [0.45, 1.38, 5.6], "O51": [5.01, 6.96, 5.99], "O52": [10.07, 8.86, 7.75], "O53": [2.48, 8.13, 3.67], "O54": [6.75, 4.95, 2.36], "O55": [8.8, 0.74, 9.12], "O56": [8.7, 5.3, 7.07], "O57": [3.09, 5.77, 5.11], "O58": [8.58, 5.74, 4.06], "O59": [0.42, 1.44, 0.49], "O60": [3.13, 1.2, 10.1], "O61": [4.38, 0.35, 3.52], "O62": [6.9, 3.4, 7.97], "O63": [2.2, 10.81, 2.81], "O64": [1.96, 10.34, 7.85], "O65": [0.55, 2.14, 3.14], "O66": [9.4, 3.76, 9.33], "O67": [7.03, 10.84, 1.94], "O68": [7.63, 7.79, 6.01], "O69": [8.44, 10.92, 6.26], "O70": [6.68, 4.94, 5.61], "O71": [0.93, 1.95, 8.52], "O72": [2.21, 3.86, 9.5], "O73": [0.57, 3.97, 1.0], "O74": [9.1, 6.2, 1.45], "O75": [1.55, 7.63, 6.25], "O76": [3.39, 8.48, 7.52], "O77": [3.28, 6.01, 8.01], "O78": [5.64, 2.51, 2.51], "O79": [9.16, 0.23, 1.28], "O80": [1.66, 3.81, 6.61], "O81": [7.11, 9.7, 10.31], "O82": [8.29, 7.22, 9.16], "O83": [4.59, 4.06, 4.02], "O84": [6.38, 7.2, 0.72], "O85": [4.09, 6.06, 2.31], "O86": [1.51, 6.75, 1.33], "O87": [4.86, 3.98, 0.5], "O88": [5.26, 9.76, 6.36], "O89": [4.51, 3.19, 8.81], "O90": [9.11, 2.58, 7.05], "O91": [0.46, 6.75, 3.66], "O92": [5.56, 7.6, 8.55], "O93": [9.7, 9.16, 10.57], "O94": [8.35, 2.8, 2.16], "O95": [4.81, 8.87, 2.59], "O96": [3.57, 1.15, 7.28], "O97": [8.56, 8.64, 2.68], "O98": [4.19, 3.9, 6.51], "O99": [6.98, 2.36, 10.28], "O100": [3.71, 7.99, 10.61], "O101": [1.62, 10.07, 10.91], "O102": [6.21, 0.95, 7.76], "O103": [2.65, 10.26, 5.2], "O104": [9.19, 0.72, 3.74], "O105": [2.79, 2.45, 1.48], "O106": [7.01, 10.05, 4.48], "O107": [9.82, 9.03, 5.05], "O108": [10.35, 6.18, 9.54], "O109": [1.44, 7.9, 9.27], "Co110": [3.84, 7.44, 8.91]}}, "gap_in_hse06_ev": 5.67, "gap_in_r2scan_ev": 4.57, "levels": [{"charges": "+1/0", "above_valence_edge_in_hse06_ev": 0.24, "below_conduction_edge_in_hse06_ev": 5.44, "above_valence_edge_in_r2scan_ev": 0.11}, {"charges": "0/−1", "above_valence_edge_in_hse06_ev": 2.13, "below_conduction_edge_in_hse06_ev": 3.54, "above_valence_edge_in_r2scan_ev": 1.69}, {"charges": "−1/−2", "above_valence_edge_in_hse06_ev": 5.77, "below_conduction_edge_in_hse06_ev": -0.1, "above_valence_edge_in_r2scan_ev": 4.72, "notes_on_hse06": ["Here it lies above the conduction edge, so charge −2 is at best metastable."]}], "vertical_levels": [{"from_charge": "+1", "to_charge": "0", "above_valence_edge_in_hse06_ev": 1.79, "below_conduction_edge_in_hse06_ev": 3.88}, {"from_charge": "0", "to_charge": "−1", "above_valence_edge_in_hse06_ev": 3.35, "below_conduction_edge_in_hse06_ev": 2.32}, {"from_charge": "−1", "to_charge": "0", "above_valence_edge_in_hse06_ev": 0.93, "below_conduction_edge_in_hse06_ev": 4.75}, {"from_charge": "−2", "to_charge": "−1", "above_valence_edge_in_hse06_ev": 4.1, "below_conduction_edge_in_hse06_ev": 1.57}], "u_by_charge_in_hse06_ev": {"0": 1.89, "−1": 3.64}, "states_in_hse06": [{"charge": "+1", "unpaired_electrons": 3, "carriers": "on or beside the defect", "lowest_of_the_charges_tried_at_fermi_levels": "below 0.24 eV", "formation_energy_in_r2scan_ev": 5.51, "correction_included_in_hse06_ev": 0.31, "bonds_of_the_added_Co": "O at 1.81, O at 1.82, O at 1.83, O at 1.84, O at 1.88 Å", "atoms_with_most_spin": [{"atom": "Co110", "spin": 2.38}, {"atom": "O77", "spin": 0.3, "from_the_added_atom_angstrom": 1.8, "bonds": "Co at 1.82, Al at 1.82, Al at 1.89 Å"}, {"atom": "O76", "spin": 0.13, "from_the_added_atom_angstrom": 1.8, "bonds": "Co at 1.84, Al at 1.85, Al at 1.94, Al at 2.00 Å"}], "other_minima": [{"uncorrected_energy_over_this_in_hse06_ev": -0.06, "unpaired_electrons": 5, "carriers": "some trapped elsewhere in the film"}, {"uncorrected_energy_over_this_in_hse06_ev": 0.24, "unpaired_electrons": 1}], "unpaired_electrons_tried_in_either_method": [1, 3, 5], "starts": {"HSE06": 3, "r²SCAN": 20}, "largest_force_ev_per_angstrom": 0.048, "relaxed_positions_of_atoms_that_moved_over_0.15_angstrom": {"Al10": [6.71, 8.09, 9.71], "Al21": [9.63, 7.99, 9.28], "O82": [8.08, 7.2, 9.15], "O92": [5.4, 7.74, 8.6], "O100": [3.75, 8.1, 10.73], "O108": [10.27, 6.34, 9.51], "O109": [1.86, 7.86, 9.21], "Co110": [3.64, 7.52, 8.95]}}, {"charge": "0", "unpaired_electrons": 4, "carriers": "on or beside the defect", "lowest_of_the_charges_tried_at_fermi_levels": "above 0.24 eV and below 2.13 eV", "formation_energy_in_r2scan_ev": 5.62, "bonds_of_the_added_Co": "O at 1.81, O at 1.89, O at 1.90, O at 1.92, O at 2.33 Å", "atoms_with_most_spin": [{"atom": "Co110", "spin": 3.19}, {"atom": "O77", "spin": 0.24, "from_the_added_atom_angstrom": 1.8, "bonds": "Al at 1.79, Co at 1.81, Al at 1.87 Å"}, {"atom": "O76", "spin": 0.14, "from_the_added_atom_angstrom": 1.9, "bonds": "Al at 1.85, Al at 1.91, Co at 1.92, Al at 1.96 Å"}, {"atom": "O100", "spin": 0.14, "from_the_added_atom_angstrom": 1.9, "bonds": "Al at 1.79, Al at 1.80, Co at 1.89 Å"}], "other_minima": [{"uncorrected_energy_over_this_in_hse06_ev": 0.32, "unpaired_electrons": 2}], "unpaired_electrons_tried_in_either_method": [0, 2, 4], "starts": {"HSE06": 2, "r²SCAN": 14}, "largest_force_ev_per_angstrom": 0.011, "relaxed_positions_of_atoms_that_moved_over_0.15_angstrom": {"O100": [3.69, 8.1, 10.73], "Co110": [3.73, 7.37, 8.99]}}, {"charge": "−1", "unpaired_electrons": 3, "carriers": "on or beside the defect", "lowest_of_the_charges_tried_at_fermi_levels": "above 2.13 eV", "formation_energy_in_r2scan_ev": 7.31, "correction_included_in_hse06_ev": 0.18, "bonds_of_the_added_Co": "O at 1.93, O at 1.94, O at 1.98, O at 2.03 Å", "atoms_with_most_spin": [{"atom": "Co110", "spin": 2.72}], "unpaired_electrons_tried_in_either_method": [1, 3], "starts": {"HSE06": 1, "r²SCAN": 13}, "largest_force_ev_per_angstrom": 0.034, "relaxed_positions_of_atoms_that_moved_over_0.15_angstrom": {"O77": [3.19, 5.93, 7.9], "O95": [4.86, 8.83, 2.75], "O100": [3.7, 8.19, 10.84], "Co110": [3.79, 7.37, 9.05]}}, {"charge": "−2", "unpaired_electrons": 2, "carriers": "on or beside the defect", "formation_energy_in_r2scan_ev": 12.03, "correction_included_in_hse06_ev": 0.71, "bonds_of_the_added_Co": "O at 1.95, O at 2.00, O at 2.08 Å", "atoms_with_most_spin": [{"atom": "Co110", "spin": 1.98}], "other_minima": [{"uncorrected_energy_over_this_in_hse06_ev": 0.23, "unpaired_electrons": 2}, {"uncorrected_energy_over_this_in_hse06_ev": 0.83, "unpaired_electrons": 4, "carriers": "some away from the defect"}], "unpaired_electrons_tried_in_either_method": [0, 2, 4], "starts": {"HSE06": 3, "r²SCAN": 14}, "largest_force_ev_per_angstrom": 0.013, "relaxed_positions_of_atoms_that_moved_over_0.15_angstrom": {"Al1": [6.73, 11.06, 6.13], "Al6": [7.52, 6.28, 5.73], "Al10": [6.82, 8.29, 9.48], "Al11": [3.09, 6.79, 6.47], "Al13": [7.47, 10.84, 9.03], "Al15": [7.99, 3.79, 6.44], "Al17": [5.72, 8.15, 6.75], "Al20": [2.47, 0.72, 8.54], "Al21": [9.85, 8.0, 9.37], "Al28": [0.6, 2.41, 6.95], "Al29": [1.38, 8.55, 7.82], "Al34": [3.7, 10.09, 6.58], "Al35": [7.76, 4.16, 3.63], "Al37": [5.03, 4.97, 5.37], "O45": [7.58, 9.42, 8.08], "O48": [8.64, 3.13, 4.84], "O51": [5.72, 6.48, 5.97], "O56": [8.48, 5.44, 7.05], "O57": [3.27, 5.71, 5.14], "O58": [8.34, 5.95, 4.14], "O62": [7.04, 3.5, 7.97], "O64": [2.42, 9.93, 7.92], "O68": [7.59, 7.99, 6.1], "O70": [6.76, 4.46, 5.24], "O71": [1.02, 1.72, 8.49], "O75": [1.48, 7.53, 6.39], "O76": [3.92, 8.27, 6.36], "O77": [3.24, 5.84, 7.9], "O79": [9.07, 0.35, 1.27], "O81": [7.01, 9.83, 10.41], "O88": [5.47, 9.92, 6.46], "O92": [5.51, 7.82, 8.48], "O95": [4.9, 8.77, 2.84], "O98": [4.23, 3.76, 6.45], "O100": [3.67, 8.33, 10.95], "O102": [6.32, 1.08, 7.75], "O109": [1.33, 7.86, 9.4], "Co110": [3.74, 7.2, 9.2]}}]}